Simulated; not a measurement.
{"formula": "Y2NiAlO6", "space_group": "P2_1/c", "property": "a calculation that gave no result", "of": {"calculation": "magnetocrystalline anisotropy", "settings": {"functional": "r2SCAN", "self-consistent": false}}, "method": {"name": "magnetocrystalline anisotropy, for the crystal as relaxed in r²SCAN+U (U = 2.4 eV on Ni)", "program": "dft"}, "notes": ["The remaining notes are on the crystal's structure and ground state.", "In our tests on oxides, the gap in r²SCAN with a U missed measured ones by 0.5 eV on average, and was about as often too wide as too narrow.", "r²SCAN+U can choose the wrong magnetic order, or give one to a crystal that really has none."], "caution": "The crystal's structure or ground state is in some doubt; see the notes after the results.", "structure": {"cell": {"a": 5.183, "b": 5.545, "c": 8.946, "beta": 125.41}, "sites": [["Y", "4e", 0.2316, 0.0727, 0.7492], ["Ni", "2a", 0, 0, 0], ["Al", "2d", 0.5, 0, 0.5], ["O", "4e", 0.1615, 0.1825, 0.452], ["O", "4e", 0.2569, 0.6974, 0.4528], ["O", "4e", 0.3445, 0.0248, 0.2491]], "relaxed_in": "r²SCAN+U (U = 2.4 eV on Ni)", "starting_structure": "a calculated one from the Alexandria database"}, "ground_state": {"method": "r²SCAN+U", "program": "dft", "energy_above_hull_meV_per_atom": 32, "magnetic_order": "ferromagnetic", "kind_of_order_is_decided_in_this_method": false}, "notes_on_the_results": {"notes": ["The anisotropy is not settled, since second variation couldn't be solved, and self-consistent runs alone aren't made for an order of so low a symmetry. The finest k-mesh has 72 points, with a smearing of 0.05 eV.", "The remaining notes are on the crystal's structure and ground state.", "The magnetic order is undecided, since the lowest states are too close to rank with confidence.", "The gap depends on the order: in r²SCAN+U and on the same k-points, another state, with opposed spins and no net moment, has a gap that is 0.19 eV wider."]}, "run_times": {"this_calculation": ["r²SCAN single point with force-theorem magnetic anisotropy, stopped by an error (20 atoms, 72 k-points, spin-polarised): 42 s on 16 vCPUs (AMD EPYC).", "r²SCAN single point (20 atoms, 72 k-points, spin-polarised): 20 s on 16 vCPUs (AMD EPYC).", "pymatgen, Ewald sums of magnetic dipoles: 2 s on 4 vCPUs (Intel Xeon).", "Together these used 17 vCPU-minutes."]}}